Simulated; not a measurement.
{"formula": "Sc10Sb3Te3", "space_group": "P-62m", "property": "electric field gradients and quadrupole couplings", "method": {"name": "r²SCAN", "program": "dft", "known_error": "In our tests on 74 crystals, none a known magnet or with a U, 83 quadrupole couplings lay typically 10% from the measured ones, but small ones can be far off, and in four salts with nearly degenerate d orbitals Fe's Mössbauer splittings were mostly 1.6 to 3 times too large."}, "notes": ["The gradients are for atoms at rest. Vzz is the tensor's principal value of largest size. A coupling is the size of eQVzz/h, for the isotope's tabulated quadrupole moment Q (Stone, IAEA, INDC(NDS)-0833, 2021). A site's number counts its element's sites in the structure's order.", "Spin–orbit coupling is left out, which can move the gradients at and beside Sb and Te. In our tests it moved some heavy elements' by next to nothing, and Bi's in Bi₂Se₃ by over half.", "The gradients are those of the magnetic state, whose order, uneven filling of the orbitals or slight distortion can give a site a gradient or an asymmetry that the structure's symmetry forbids. Where it makes a site's atoms differ, the largest is given. An NQR line leaves out the hyperfine field of that order, which would split it.", "The remaining notes are on the crystal's structure and ground state.", "r²SCAN can give a metal moments that are too large, or that the real one lacks, and can choose the wrong order."], "caution": "Some of these results are doubtful; see the notes after them.", "structure": {"cell": {"a": 8.495, "c": 5.839}, "sites": [["Sc", "3f", 0.2522, 0, 0], ["Sc", "3g", 0.7471, 0, 0.5], ["Sc", "4h", "1/3", "2/3", 0.2513], ["Sb", "3f", 0.6163, 0, 0], ["Te", "3g", 0.3823, 0, 0.5]], "relaxed_in": "r²SCAN", "starting_structure": "a calculated one from the Alexandria database"}, "values": {"sites": {"Sc1": {"Vzz_1e21_V_per_m2": -3.08, "asymmetry": 0.8, "isotope": "45Sc", "quadrupole_coupling_size_MHz": 16.4, "highest_NQR_line_MHz": 3.27}, "Sc2": {"Vzz_1e21_V_per_m2": -1.64, "asymmetry": 0.11, "isotope": "45Sc", "quadrupole_coupling_size_MHz": 8.74, "highest_NQR_line_MHz": 1.87}, "Sc3": {"Vzz_1e21_V_per_m2": 0.4, "asymmetry": 0.0, "isotope": "45Sc", "quadrupole_coupling_size_MHz": 2.15, "highest_NQR_line_MHz": 0.46}, "Sb": {"Vzz_1e21_V_per_m2": 4.54, "asymmetry": 0.22, "Vzz_axis": "along c", "isotope": "121Sb", "quadrupole_coupling_size_MHz": 59.7, "highest_NQR_line_MHz": 17.7}, "Te": {"Vzz_1e21_V_per_m2": 1.62, "asymmetry": 0.55}}}, "ground_state": {"method": "r²SCAN", "program": "dft", "energy_above_hull_meV_per_atom": 64, "magnetic_order": "antiferromagnetic"}, "notes_on_the_results": {"notes": ["By Löwdin's projections, Sb's p orbital along the axis of Vzz holds 1.33 electrons, and the two across it 1.36 each on average. These counts move charge from anions to cations, so they compare only between sites with like neighbours, and to about 0.03 electron. In our tests an imbalance of under 0.2 electron followed the gradient poorly.", "At Sc1, Sc2, Sc3 and Te, a coarser mesh of k-points may change the gradient by up to a quarter, or by 0.04 × 10²¹ V/m² where it is small.", "Where the asymmetry is near 1, Vzz's sign and axis say little."]}, "run_times": {"this_property": ["r²SCAN single point with electric field gradients, 2 runs (32 atoms, spin-polarised): 71 s (100 k-points) and 86 s (180 k-points) on 16 vCPUs (AMD EPYC).", "r²SCAN single point (32 atoms, 180 k-points, spin-polarised): 2.2 min on 16 vCPUs (AMD EPYC).", "Together these used 77 vCPU-minutes."]}}